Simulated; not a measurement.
{"step": "SiH2I2* → SiHI2* + H*", "covered_by": "N(CH3)2*, 5 in the cell, or 4.0 a nm²", "face": "tetragonal MoSi₂(112)", "about": "Part of a network of reactions for the thermal atomic layer deposition of MoSi2 on itself. The slab was cut from the crystal at rev-vdW-DF2's lattice (a = 3.215, c = 7.867 Å), and is 8.3 Å thick, with its lowest 57% of atoms held and Si outermost. In rev-vdW-DF2 it had the lowest surface energy of 19 endings of 9 low-index faces that aren't polar, each in its smallest cell, at chemical potentials midway between those of the film's equilibria with its two neighbouring solids. In rev-vdW-DF2's tests of this slab with Cl, CO and an adatom, a finer k-mesh than the energies' moved an energy of adsorption by up to 0.02 eV (1.8%), a wider cell (where the site was the same) by 0.03 eV (2.3%), and more held layers by 0.09 eV (7.4%), where the percentages are of those energies' mean size. Its outer atoms shift off their symmetric places, in patterns that lie within 0.02 eV a cell of one another. The film is taken to be this form of the crystal, though it may grow in another, or be amorphous.", "method": "Plane-wave PAW DFT in our DFT code. rev-vdW-DF2 made the structures and vibrations, from starts that learned potentials proposed, and r²SCAN+rVV10, optB88-vdW and RPBE are single points on those structures. optB88-vdW is close kin to rev-vdW-DF2, so their agreement shows little. RPBE has no dispersion, so it binds large fragments too weakly, to the slab and to each other. A star marks what is adsorbed. Energies are electronic, with no zero-point energy unless they say so. PET-MAD ran with D3 dispersion. The slab is Mo24Si60, with its lowest 48 atoms held, in a cell of 1.24 nm² by 27.5 Å, with a dipole correction. Its k-mesh is 2×2 shifted for structures and 3×3 for energies, which are extrapolated from a Gaussian smearing of 0.2 eV. Each energy had a search for lower electronic states. rev-vdW-DF2's also tested for a magnet, and the other methods have spin only where it found one. In a bond or a structure the slab's atoms are marked (s) and the layer's (l), and z is from the slab's highest atom under the layer alone. Atoms count as bonded within 1.22 times the sum of their covalent radii plus 0.1 Å, and hollows of different stacking aren't told apart. Wavenumbers are with the slab held still, so by the reduced mass the stretch of a bond to one of its atoms is too low, by up to about half where that atom is much the lighter. The layer is held still too, so the stretch of a heavy atom's bond to one of its light atoms can be several times too low. The layer's copies are spectators, and whatever the equation names is added to them. Every structure has that same count, which stay whole on the slab but are arranged anew, and its energy is taken against the layer alone, as its own search arranged it, which needn't be the lowest way. What is added can squeeze the spectators into the rest of a small cell, which can cost more than on a wide face at this coverage. Only a metal atom that is added, bare or in a complex, may bond to spectators, and not if one of its ligands is their like. Any other bond to one counts as another species, and so as another step. Whether such a layer would form, or last at a process's temperature, isn't tested here. Each reactant and product is at its lowest found, in a cell of its own with the whole layer. But SiH2I2* was sought by landing the free molecule, so a lower form may lie behind a barrier. A path may pass through such a form, and the values still count from the given one.", "the_layer_alone_in_rev-vdW-DF2": {"copies_by_their_bonds": {"N to 1 Si": 5}}, "search": "The learned potential PET-MAD began 18 scans and 40 guesses with the bonds half made, tried tops in 96 further arrangements of the spectators, and refined the lowest. A further search put DFT's top on the clean face among the spectators. DFT tried only the lowest few paths, and a lower one may exist. Moves between sites, of the spectators too, are taken to be faster than the step.", "known_errors": ["Against 15 barriers of small molecules on Ru, Rh, Ir and NiAl, derived from measurements (three are those of functionals that match molecular beams, one of them RPBE), the mean absolute error was 0.41 eV (46% of the mean size) in rev-vdW-DF2, 0.50 (55%) in r²SCAN+rVV10, 0.35 (39%) in optB88-vdW and 0.16 (18%) in RPBE. On average rev-vdW-DF2 put the 7 from the gas 0.56 eV (77%) too low, the 5 splittings on the surface 0.29 eV (31%) too low and the 3 recombinations 0.28 eV (22%) too high. In rev-vdW-DF2, 29 differences between them of over 0.2 eV (0.87 on average) were 58% off, and 86% had the right sign. So rev-vdW-DF2 missed our pass mark (0.2 eV and 25%, with differences under 50% off and 85% right in sign). RPBE met it. Trends between faces are barely tested. No measured case had a halogen, a precursor or a large ligand, or was on Mo or a silicide.", "That check is of clean faces. Among spectators only two values were checked, water's binding among O on Ru and CO's barrier to burning among O on Rh (with 0.44 of a layer, against the measured 0.5), and the mean absolute error was 0.18 eV (20% of the mean size) in rev-vdW-DF2, 0.33 (37%) in r²SCAN+rVV10, 0.18 (21%) in optB88-vdW and 0.27 (30%) in RPBE. These are too few for a pass.", "A lower arrangement may exist. A fragment that is no step's reactant has seldom had such a start.", "Of 161 random states and tops on covered faces, a search twice as long from another seed found one lower by over 0.1 eV for 29 (18%), by 1.12 eV at most, and only a higher one for 25. It found one for 1 of the 2 that had none.", "In 14 random cases with no spin in the narrower cells, VASP's r²SCAN+rVV10 gave the saddles' heights over their two ends within 0.008 eV of this program's on average (1.0% of their mean size), and 0.04 eV at worst."], "outcome": "The top is a saddle that was converged on DFT's forces, with a negative curvature along its mode. DFT relaxations from its two sides gave the structures before and after it. Those could stop at 0.05 eV/Å, so either may be a shelf and no true minimum.", "top_above_the_reactants_eV": {"covered": {"rev-vdW-DF2": 0.93, "r²SCAN+rVV10": 0.97, "optB88-vdW": 0.95, "RPBE": 2.03, "range": "1.10 eV, 90% of their mean size (0.04 eV without RPBE)"}, "clean": {"rev-vdW-DF2": 0.23, "r²SCAN+rVV10": 0.29, "optB88-vdW": 0.26, "RPBE": 0.32}}, "top_above_the_free_molecule_eV": {"covered": {"rev-vdW-DF2": 0.52, "r²SCAN+rVV10": 0.54, "optB88-vdW": 0.38, "RPBE": 2.24, "range": "1.86 eV, 202% of their mean size (0.16 eV without RPBE)", "signs": "agree"}, "clean": {"rev-vdW-DF2": -0.41, "r²SCAN+rVV10": -0.35, "optB88-vdW": -0.45, "RPBE": 0.49}}, "top_above_the_products_eV": {"covered": {"rev-vdW-DF2": 1.0, "r²SCAN+rVV10": 1.13, "optB88-vdW": 1.02, "RPBE": 0.84, "range": "0.29 eV, 29% of their mean size (0.13 eV without RPBE)"}, "clean": {"rev-vdW-DF2": 1.45, "r²SCAN+rVV10": 1.66, "optB88-vdW": 1.49, "RPBE": 1.51}}, "reaction_energy_eV": {"covered": {"rev-vdW-DF2": -0.07, "r²SCAN+rVV10": -0.15, "optB88-vdW": -0.07, "RPBE": 1.18, "range": "1.33 eV, 362% of their mean size (0.08 eV without RPBE)", "signs": "differ, but only by RPBE's"}, "clean": {"rev-vdW-DF2": -1.22, "r²SCAN+rVV10": -1.36, "optB88-vdW": -1.23, "RPBE": -1.18}}, "rise_of_the_top_from_the_clean_face_eV": {"rev-vdW-DF2": 0.93, "r²SCAN+rVV10": 0.89, "optB88-vdW": 0.83, "RPBE": 1.75, "range": "0.92 eV, 84% of their mean size (0.10 eV without RPBE)", "signs": "agree"}, "rates": {"about": "By transition-state theory, at kT/h over the highest in free energy of the top and the two sides, with no tunnelling, diffusion or count of equivalent paths. Where two fragments meet, a constant is per site, and is to be multiplied by both coverages. The adsorbate's atoms vibrate harmonically on a rigid slab, with imaginary modes and those under 50 cm⁻¹ raised to that, which understates the entropy of what is loosely bound. They leave out the layer's own vibrations and the entropy of its arrangements.", "°C": [200, 300, 400], "forward": {"rev-vdW-DF2_zero_point_change_to_the_top_eV": -0.07, "rev-vdW-DF2_prefactor_over_the_top_at_300_°C_per_s": "5.0e+11", "log10_rate_constant_per_s": {"rev-vdW-DF2": [2.5, 4.1, 5.3], "r²SCAN+rVV10": [2.1, 3.8, 5.0], "optB88-vdW": [2.3, 4.0, 5.2], "RPBE": [-9.1, -5.5, -2.9], "range": [11.6, 9.6, 8.2], "range_without_RPBE": [0.4, 0.3, 0.3]}}, "backward": {"rev-vdW-DF2_zero_point_change_to_the_top_eV": -0.05, "rev-vdW-DF2_prefactor_over_the_top_at_300_°C_per_s": "2.1e+12", "log10_rate_constant_per_s": {"rev-vdW-DF2": [2.2, 4.0, 5.2], "r²SCAN+rVV10": [0.8, 2.8, 4.3], "optB88-vdW": [2.0, 3.8, 5.1], "RPBE": [3.9, 5.4, 6.4], "range": [3.1, 2.6, 2.1], "range_without_RPBE": [1.4, 1.2, 0.9]}}, "from_the_gas": {"about": "Of an ideal gas that is trapped at every collision, and then either leaves or takes this step, on 15 sites a nm². It assumes a free way to where the path begins, which may be a ready hole in the layer, so the real chance may be orders of magnitude lower.", "collisions_per_site_and_s_at_10_Pa": [4800.0, 4400.0, 4000.0], "log10_chance_per_collision_if_the_way_in_is_free": {"rev-vdW-DF2": [-10.5, -9.5, -8.7], "r²SCAN+rVV10": [-10.7, -9.6, -8.8], "optB88-vdW": [-9.0, -8.2, -7.6], "RPBE": [-28.8, -24.6, -21.5], "range": [19.8, 16.4, 13.9], "range_without_RPBE": [1.7, 1.4, 1.2]}}}, "in_rev-vdW-DF2": {"apart": {"SiH2I2*": "it lies clear of the slab", "H*": "H to 1 Si", "SiHI2*": "Si to 1 Si"}, "along_the_path": {"before": {"eV_against_the_top_on_the_structures_mesh": -0.92, "parting_Si2–H3_Å": 1.48, "bonded": "it lies clear of the slab"}, "top": {"eV_against_the_top_on_the_structures_mesh": 0.0, "parting_Si2–H3_Å": 1.64, "bonded": "Si to 1 Si; H to 1 Si"}, "after": {"eV_against_the_top_on_the_structures_mesh": -0.55, "parting_Si2–H3_Å": 2.84, "bonded": "Si to 1 Si; H to 1 Si"}}, "at_the_top": {"bonds_to_the_slab_Å": {"Si2–Si(s)": [2.6], "H3–Si(s)": [1.89]}, "own_bonds_Å": {"I1–Si2": 2.63, "Si2–H3": 1.64, "Si2–H4": 1.5, "Si2–I5": 2.58}, "bader_charge_e": -0.47, "bader_charges_e": {"I1": -0.47, "Si2": 1.6, "H3": -0.54, "H4": -0.63, "I5": -0.43}, "work_function_eV": {"the_layer_alone": 3.76, "with_it": 4.85}, "wavenumbers_cm-1": "4i 41 53 54 61 110 179 230 266 482 674 710 846 1174 2128", "to_the_nearest_spectators_Å": ["H4–H(l) 2.16", "Si2–H(l) 2.65", "I1–H(l) 2.92"], "structure_Å": "I1 0.00 0.00 4.32; Si2 -0.41 1.61 2.28; H3 -0.58 0.27 1.35; H4 1.01 2.04 2.07; I5 -1.51 3.29 3.89; Si(s) -1.26 2.51 -0.01; Si(s) -0.55 0.00 -0.52; H(l) 3.16 1.87 2.05; H(l) -2.82 0.63 1.77; H(l) 1.57 -2.23 3.27"}}, "notes": ["The two faces' tops are bound in unlike ways, so their difference includes a change of path.", "In RPBE the reactant lies above the free molecule at this structure, so barriers and rates from that state mean little there."], "doubts": ["Some of these results are doubtful; see the notes after them."], "notes_on_the_results": {"doubts": ["SiHI2*, with the layer, moves an atom of the slab by about 0.77 Å, so it doesn't simply lie on the face as that was cut.", "In rev-vdW-DF2 1 of 5 starts of SiHI2* on the clean face didn't stay as they were. The lowest of those became SiHI* + I*, 0.23 eV below the given state, which may be short-lived."]}, "run_times": ["a search for a fragment's layers with the learned potential PET-MAD (165 atoms): 3,953 s on 16 vCPUs (AMD EPYC).", "anneals by molecular dynamics, and relaxations with a learned potential, and not DFT (129 atoms): 100 s on one shared H100.", "relaxations with a learned potential, and not DFT (129 atoms): 2 s on one shared H100.", "rev-vdW-DF2 relaxation of a slab in our DFT code, 5 runs (129 atoms): 160 to 249 s each on 16 vCPUs (AMD EPYC).", "rev-vdW-DF2 single point on a slab in our DFT code, with a search for lower electronic states, 4 runs (129 to 134 atoms): 46 to 996 s each on 16 vCPUs (AMD EPYC, Intel Xeon).", "a search for a fragment's poses with the learned potential PET-MAD (89 atoms): 543 s on 16 vCPUs (AMD EPYC).", "a search for a step's saddles with the learned potential PET-MAD, 3 runs (89 to 134 atoms): 2,123 to 2,985 s each on 16 vCPUs (AMD EPYC, Intel Xeon).", "a search for a fragment's poses among spectators with the learned potential PET-MAD (134 atoms): 762 s on 16 vCPUs (AMD EPYC).", "rev-vdW-DF2 search for a saddle and its ends in our DFT code, with the learned potential PET-MAD choosing the steps (134 atoms): 1,542 s on 16 vCPUs (Intel Xeon).", "r²SCAN+rVV10 single point on a slab in our DFT code, with a search for lower electronic states, 2 runs (129 to 134 atoms): 141 to 178 s each on 16 vCPUs (AMD EPYC).", "optB88-vdW single point on a slab in our DFT code, with a search for lower electronic states, 2 runs (129 to 134 atoms): 72 to 152 s each on 16 vCPUs (Intel Xeon).", "RPBE single point on a slab in our DFT code, with a search for lower electronic states, 2 runs (129 to 134 atoms): 48 to 55 s each on 16 vCPUs (AMD EPYC).", "rev-vdW-DF2 force constants of an adsorbate by finite differences in our DFT code (134 atoms): 554 s on 16 vCPUs (Intel Xeon)."]}